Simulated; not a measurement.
{"formula": "Ca2Pt3O8", "space_group": "R-3m", "property": "point defect", "of": {"defect": "La on Ca's site"}, "method": {"name": "r²SCAN supercell at one k-point, searched from several starting structures in PBEsol, corrected for its size, and set against HSE06's band edges", "program": "VASP 6.6.1, with our DFT code for the band edges and the permittivity, and pydefect 0.10.1 for the correction", "known_error": "Twenty donors' levels were 0.15 eV from measured ones on average, but the seven deeper than 0.1 eV were 0.4 off and the worst 1.4; formation energies were 0.5 eV off for Schottky and Frenkel pairs, nearly all in halides, and a like calculation of neutral oxygen vacancies was 0.8 eV off."}, "notes": ["Charges from +1 to −1 were calculated, in a supercell of 78 atoms whose images lie 10.8 Å apart. There, at one mean-value k-point, away from Γ, VASP relaxed eleven defect structures with PBEsol, and then, with r²SCAN, the best at each charge that the defect held. A relaxation stops, often at its first step in the second functional, once it is predicted to gain under 4 meV more in the first or 8 meV in the second, and that gain is counted. One that runs out of steps may have up to 50 meV left. The size correction (after Kumagai and Oba) uses a static permittivity of 7.4 to 9.5 by axis.", "Only the nearest neighbours are listed, so longer bonds may be left out. In such a compound of Pt, HSE06's gap may be too wide as well as too narrow, and the levels' depths err with it. The edges' error also passes into the formation energies of charged states, and of those with a shallow or localised carrier.", "The remaining notes are on the crystal's structure and ground state.", "In our tests on compounds of Rh, Ir, Pd, Pt or Au with oxygen or a halogen, the gap in r²SCAN was typically 30 to 50% narrower than HSE06's, which may itself be too wide."], "caution": "Some of these results are doubtful; see the notes after them.", "values": {"host_band_gap_eV": 2.91, "stable_charges": [1, 0], "further_charges_may_be_stable": true, "transition_levels": [{"charges": "+1/0", "above_valence_band_eV": 1.94, "below_conduction_band_eV": 0.97, "kind": "electron localised at the defect"}], "formation_energy_with_fermi_level_at_valence_band_top_eV": {"+1": -0.66, "0": 1.29}, "formation_energy_with_fermi_level_in_mid_gap_eV": 0.8, "growth_for_these_energies": {"chemical_potentials_from_elements_at_0_K_eV": {"La": -8.4, "Ca": -6.04}, "in_equilibrium_with": ["solid CaPtO₃ from the Materials Project", "solid CaPt₃O₆ (structure by analogy)", "solid La₃Pt₃O₁₁ from the Materials Project"]}, "unpaired_electrons": {"+1": 0, "0": 1}, "capture_of_a_carrier": {"charge_before": 0, "captures": "hole", "zero_phonon_line_eV": 1.94, "relaxation_energy_eV": 0.91, "mean_phonon_energy_meV": 44, "huang_rhys_factor": 20.9, "classical_barrier_to_nonradiative_capture_eV": 0.29, "emission_peak_if_radiative_eV": 1.03, "emission_width_at_300_K_eV": 0.57}}, "structure": {"cell": {"a": 6.223, "c": 15.366}, "sites": [["Ca", "6c", 0, 0, 0.3548], ["Pt", "9d", 0.5, 0, 0.5], ["O", "6c", 0, 0, 0.1045], ["O", "18h", 0.149, 0.851, 0.2377]], "relaxed_in": "r²SCAN", "starting_structure": "a measured one from the Crystallography Open Database"}, "ground_state": {"method": "r²SCAN", "program": "our DFT code", "energy_above_hull_meV_per_atom": 0, "magnetic_order": "none"}, "notes_on_the_results": {"notes": ["Aligned by the mean electrostatic potential, HSE06's valence-band top lies 0.98 eV below r²SCAN's, and its conduction-band bottom 0.56 eV above r²SCAN's, whose gap is 1.37 eV with the supercell's settings. These values leave out spin–orbit coupling, which widens the ground state's gap by 0.06 eV. Unless it is said below, a deep level stays put while those edges move, so its depth changes by that edge's shift.", "At the level (+1/0) the electron is localised on a single Pt (one with 6 O neighbours). Its energy is taken from the orbital that it fills, in the distorted cell with that orbital empty, since r²SCAN would spread it out, and moves with the conduction-band bottom from r²SCAN to HSE06. It isn't known whether the defect can turn negative, since no starting structure put a second electron into the first one's distortion.", "At a charge of +1, it has 6 O at 2.31 to 2.46 Å, where Ca had 6 O at 2.29 to 2.41 Å. At a charge of 0 the defect has the localised electron. 52% of its orbital is on one Pt, with 33% in all on two O nearby. The Pt's 6 bonds to O, of 2.02 to 2.04 Å, lengthen by between 0.02 and 0.25 Å.", "By these energies the crystal can't form from O₂ at 1000 K and 1 bar (−1.10 eV for O), so the growth that needs the least of that gas is taken, whether or not it is the best.", "At a charge of 0 the defect can capture a hole from the valence-band top, which frees 1.94 eV. The atoms then move, by 3.1 amu^½ Å in mass-weighted distance, and give 0.91 eV to phonons, so the emission peaks at 1.03 eV. Of that relaxation, 0.15 eV is the correction for the cell's size, mostly for the ions' polarisation beyond it. The motion and its forces are only those within the cell. By the forces that set off that motion, the phonons' mean energy is 44 meV, and so the Huang–Rhys factor is 21. That makes the band 0.47 eV wide at half its height in the cold, and 0.57 eV at 300 K. The two states' parabolas cross 0.29 eV up, which is the classical barrier to capture without light. Any error in HSE06's gap passes into these energies. Stiff modes rule the phonons' mean energy, so the Huang–Rhys factor is a lower bound. In our tests in GaN, this method's emission peaks were 0.15 to 0.9 eV too low.", "Where La has a partly filled d or f shell, its levels are less sure, since r²SCAN misplaces such a shell. At a charge of −1 the extra electrons spread widely from each of the search's usual starting structures that settled in PBEsol, whose conduction band lies too low. So four distorted starting structures were relaxed again at a k-point where that band lies 0.14 eV higher. None gave a settled structure with those electrons localised in the gap. A DX centre isn't ruled out.", "By this method an electron also traps itself in the perfect crystal, by 0.55 eV, so no more than the rest of its depth binds it to the defect.", "With the Fermi level less than 0.66 eV above the valence-band top its energy is below zero, so it would form until it had pushed the Fermi level back.", "The remaining notes are on the crystal's structure and ground state.", "Learned potentials relaxed some other structures of this formula and put them higher, and DFT didn't calculate them, so one may still be lower."]}, "run_times": {"this_property": ["Our DFT code, r²SCAN single point (13 atoms, 4×4×4 k-mesh): 6 s on 4 vCPUs (AMD EPYC).", "Our DFT code, HSE06 single point with band energies (13 atoms, 108 k-points, bands at 2 k-points): 61 s on 16 vCPUs (AMD EPYC).", "Our DFT code, r²SCAN single point with band energies (13 atoms, 5×5×5 k-mesh, bands at 4 k-points): 7 s on 4 vCPUs (AMD EPYC).", "Our DFT code, r²SCAN DFPT Γ-point phonons, permittivity and Born charges with their ground state (13 atoms, 108 k-points, further k-points of its own for the field's response): 32 s on 16 vCPUs (AMD EPYC).", "pydefect, finite-size charge corrections, 20 runs: 2 to 4 s each on 4 vCPUs (AMD EPYC), summing to 51 s.", "Its runs, timed or not, include those on the perfect crystal, and any on an element, but not those behind its hull of competing phases."]}}